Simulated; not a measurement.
{"formula": "PuOF", "space_group": "P4/nmm", "property": "effective masses", "method": {"name": "r²SCAN without spin–orbit coupling or phonons, as the bare bands' conductivity masses, averaged over each edge's carriers at 300 K", "program": "The DFT code and BoltzTraP2 26.3.1"}, "notes": ["A carrier's mass is the harmonic mean over directions.", "The distance to the next band is the least at one k-point, among the states within 0.1 eV of the edge.", "The masses are averaged over magnetic domains.", "The moments are held in their order, which a real crystal may have lost at 300 K. Another order, even of nearly the same energy, can halve or double a heavy mass.", "Values are capped at 50 mₑ. A heavier mass is only rough, and the interpolation's noise can make it far too light.", "In reality an actinide's 5f bands are much changed by spin–orbit coupling and by correlation, which are left out, so the figures for any edge that is made of them are only a rough guide.", "The remaining notes are on the crystal's structure and ground state.", "A partly filled 5f shell has several states in r²SCAN, and a calculation can end in one that is up to 0.1 eV per atom above the lowest, with another gap and another ranking of the magnetic orders.", "r²SCAN puts the filled 5f levels of plutonium too high and the empty ones too low, so the real gap may be much wider than r²SCAN's, as it was by 1.5 to 2 eV in our tests of three dioxides.", "The ground state's two gaps alone don't show whether spin–orbit coupling has inverted the bands.", "r²SCAN can choose the wrong magnetic order, or give one to a crystal that really has none."], "caution": "Some of these results are doubtful; see the notes after them.", "structure": {"origin_choice": 2, "cell": {"a": 3.975, "c": 5.724}, "sites": [["Pu", "2c", 0.25, 0.25, 0.2158], ["O", "2a", 0.75, 0.25, 0], ["F", "2b", 0.75, 0.25, 0.5]], "relaxed_in": "r²SCAN", "starting_structure": "a calculated one from the Materials Project"}, "values": {"electron_mass_mₑ": 8.0, "electron_masses_by_direction_mₑ": {"in the ab plane": 5.4, "along c": "over 50"}, "electron_density_of_states_mass_mₑ": 11, "effective_density_of_conduction_states_at_300_K_per_cm3": 9.3e+20, "conduction_bottom_at": "R", "distance_to_the_next_conduction_band_of_its_spin_eV": 0.38, "hole_mass_mₑ": 10, "hole_masses_by_direction_mₑ": {"in the ab plane": 7.0, "along c": "over 50"}, "hole_density_of_states_mass_mₑ": 20, "effective_density_of_valence_states_at_300_K_per_cm3": 2.3e+21, "valence_top_at": "R", "distance_to_the_next_valence_band_of_its_spin_eV": 0.26}, "ground_state": {"method": "r²SCAN", "program": "dft", "energy_above_hull_meV_per_atom": 0, "magnetic_order": "antiferromagnetic"}, "notes_on_the_results": {"notes": ["Electrons, whose edge lies at R: 5.41 mₑ in the ab plane and 310 along c, with a harmonic mean of 8.05. Their density-of-states mass, with all bands and valleys, is 11.1 mₑ. At the edge's own wavevector, the next band of its spin lies 0.43 eV higher. Among the states within 0.1 eV of the edge, that vertical distance falls to about 0.38 eV.", "Holes, whose edge lies at R: 6.98 mₑ in the ab plane and 150 along c, with a harmonic mean of 10.2. Their density-of-states mass, with all bands and valleys, is 20.4 mₑ. At the edge's own wavevector, the next band of its spin lies 0.44 eV lower. Among the states within 0.1 eV of the edge, that vertical distance falls to about 0.26 eV.", "HSE06 puts the conduction bottom at X, so the electrons' masses may differ from these.", "HSE06 puts the valence top at Z, so the holes' masses may differ from these.", "The gap of these bands, 0.56 eV, is well under HSE06's, 3.03, so their edges may be other states than the real ones, or have other shapes.", "The remaining notes are on the crystal's structure and ground state.", "The ground state's moments on plutonium are the spins alone, without the orbital moments that spin–orbit coupling brings. The real moments on plutonium, and their order, may be quite different, or they may vanish.", "A distortion to a lower symmetry strains the crystal by up to 1.7% and shifts atoms by up to 0.05 Å, which is averaged out in the structure that is given."], "on_the_method": {"known_error": "We have no test on magnets or on bands as narrow as its electrons' and holes', whose masses depend strongly on the functional, and whose real carriers often hop as small polarons."}}, "run_times": {"this_property": ["r²SCAN single point with band energies, 4 runs (6 atoms, 420 k-points, spin-polarised): from 36 s (bands at 164 k-points) to 46 s (bands at 289 k-points) on 16 vCPUs (AMD EPYC), summing to 2.7 min.", "BoltzTraP2, band interpolation and Boltzmann transport (6 atoms, 8 bands, 417 irreducible k-points): 8 s on 4 vCPUs (Intel Xeon).", "Together these used 44 vCPU-minutes."]}}